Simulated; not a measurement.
{"formula": "BaAlGeF", "space_group": "P4/nmm", "property": "Raman spectrum", "method": {"name": "harmonic modes at Γ, from force constants by perturbation theory in r²SCAN", "program": "The DFT code, with our own scripts for the modes and their symmetries", "known_error": "In our tests on 8 metals, half of 23 measured Raman lines were met within 2.1%, but three were 13 to 15% off."}, "notes": ["Only a few kinds of bond are examined in naming a mode's motion, so it may also stretch others.", "The lines' areas aren't calculated.", "The k-points can move a metal's low modes far: in our tests a denser mesh raised one by half in one metal, and made a large imaginary one real in another."], "caution": "Some of these results are doubtful; see the notes after them.", "structure": {"origin_choice": 2, "cell": {"a": 4.227, "c": 9.894}, "sites": [["Ba", "2c", 0.25, 0.25, 0.3418], ["Al", "2a", 0.75, 0.25, 0], ["Ge", "2c", 0.25, 0.25, 0.8452], ["F", "2b", 0.75, 0.25, 0.5]], "relaxed_in": "r²SCAN", "starting_structure": "a calculated one from the Materials Project"}, "values": {"lines_allowed_by_symmetry": 8, "strongest_line_cm-1": null, "strongest_line_percent_of_area": null, "strongest_line_efficiency_1e-9_per_cm_per_sr": null, "total_efficiency_1e-9_per_cm_per_sr": null, "lines": [{"frequency_cm-1": 65, "symmetry": "Eg", "kinetic_energy_and_motion": "Ge 64%, Ba 32%"}, {"frequency_cm-1": 93, "symmetry": "Eg", "kinetic_energy_and_motion": "Ba 67%, Ge 30%"}, {"frequency_cm-1": 135, "symmetry": "A1g", "kinetic_energy_and_motion": "Ba 90%"}, {"frequency_cm-1": 172, "symmetry": "A1g", "kinetic_energy_and_motion": "Ge 90%"}, {"frequency_cm-1": 204, "symmetry": "B1g", "kinetic_energy_and_motion": "F 95%; stretches Ba–F"}, {"frequency_cm-1": 221, "symmetry": "B1g", "kinetic_energy_and_motion": "Al 95%; stretches Al–Ge"}, {"frequency_cm-1": 261, "symmetry": "Eg", "kinetic_energy_and_motion": "F 98%; stretches Ba–F"}, {"frequency_cm-1": 287, "symmetry": "Eg", "kinetic_energy_and_motion": "Al 94%; stretches Al–Ge"}], "optical_modes_by_where_symmetry_allows_them": {"Raman": "2A1g + 2B1g + 4Eg", "infrared": "3A2u + 3Eu"}}, "ground_state": {"method": "r²SCAN", "program": "dft", "energy_above_hull_meV_per_atom": 0, "magnetic_order": "none"}, "notes_on_the_results": {"notes": ["In r²SCAN the crystal has no gap, so any laser would be in resonance.", "A separate calculation of its harmonic spectrum, by frozen waves, found no imaginary mode at its own wavevectors.", "The remaining notes are on the crystal's structure and ground state.", "The ground state's bands, in r²SCAN, touch or overlap only slightly, and that functional can close a real gap."]}, "run_times": {"this_property": ["r²SCAN DFPT Γ-point phonons with their ground state (8 atoms, 486 k-points): 2.3 min on 16 vCPUs (AMD EPYC)."]}}